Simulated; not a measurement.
{"formula": "Au2O(SeO3)2", "space_group": "Pba2", "property": "shifts of the vibrations at Γ with pressure", "method": {"name": "harmonic modes at Γ, from force constants by displacements in r²SCAN+rVV10, in cells with 2% less and more volume, with the shape and atoms relaxed", "program": "The DFT code, with our own scripts for the modes and their slopes", "known_error": "In our tests on 14 insulators without moments, half of 62 measured slopes, all under 10 cm⁻¹ per GPa, were met within 0.4, and nine in ten within 1.1."}, "notes": ["A Grüneisen parameter is −d ln ν/d ln V, and a slope is that times the frequency over the bulk modulus, both at zero pressure and 0 K.", "Under 50 cm⁻¹ neither a Grüneisen parameter nor a slope counts as a value, since a small error in the forces can change them much.", "In our tests, two codes' Grüneisen parameters differed by up to 0.15 for lines above 170 cm⁻¹, and mostly by up to 0.4 for those from 90 to 150, and none under 90 was compared. For a line near 90 cm⁻¹ that pressure softens fast, they were −5.9 and −4.4.", "Polar modes are taken at their transverse frequencies.", "The values leave out spin–orbit coupling.", "The remaining notes are on the crystal's structure and ground state.", "In our tests on compounds of Rh, Ir, Pd, Pt or Au with oxygen or a halogen, the gap in r²SCAN+rVV10 was typically 30 to 50% narrower than HSE06's, which may itself be too wide."], "structure": {"cell": {"a": 6.911, "b": 11.419, "c": 3.977}, "sites": [["Au", "4c", 0.1927, 0.0645, 0], ["Se", "4c", 0.1059, 0.3271, 0.2644], ["O", "2a", 0, 0, 0.6879], ["O", "4c", 0.0324, 0.2107, 0.0148], ["O", "4c", 0.1223, 0.6247, 0.3614], ["O", "4c", 0.1587, 0.4173, 0.9298]], "relaxed_in": "r²SCAN+rVV10", "starting_structure": "a calculated one from the Materials Project"}, "values": {"highest_mode_slope_cm-1_per_GPa": 2.4, "highest_mode_gruneisen_parameter": 0.11, "least_gruneisen_parameter_of_modes_from_50_cm-1": -0.28, "modes": [{"frequency_cm-1": 46, "symmetry": "A2", "allowed_in": "Raman", "gruneisen_parameter": null, "slope_cm-1_per_GPa": null, "kinetic_energy_and_motion": "Au 61%, Se 23%, O 16%"}, {"frequency_cm-1": 46, "symmetry": "B1", "allowed_in": "Raman and infrared", "gruneisen_parameter": null, "slope_cm-1_per_GPa": null, "kinetic_energy_and_motion": "Se 44%, O 32%, Au 25%; shifts SeO₃ groups"}, {"frequency_cm-1": 63, "symmetry": "B2", "allowed_in": "Raman and infrared", "gruneisen_parameter": 1.0, "slope_cm-1_per_GPa": 1.8, "kinetic_energy_and_motion": "Au 70%, O 18%"}, {"frequency_cm-1": 64, "symmetry": "A2", "allowed_in": "Raman", "gruneisen_parameter": 2.1, "slope_cm-1_per_GPa": 3.6, "kinetic_energy_and_motion": "Se 39%, O 37%, Au 23%"}, {"frequency_cm-1": 78, "symmetry": "B2", "allowed_in": "Raman and infrared", "gruneisen_parameter": 1.2, "slope_cm-1_per_GPa": 2.5, "kinetic_energy_and_motion": "Au 58%, Se 28%"}, {"frequency_cm-1": 87, "symmetry": "B1", "allowed_in": "Raman and infrared", "gruneisen_parameter": 1.0, "slope_cm-1_per_GPa": 2.5, "kinetic_energy_and_motion": "Au 61%, Se 27%"}, {"frequency_cm-1": 97, "symmetry": "A1", "allowed_in": "Raman and infrared", "gruneisen_parameter": 0.2, "slope_cm-1_per_GPa": 0.5, "kinetic_energy_and_motion": "Au 71%"}, {"frequency_cm-1": 114, "symmetry": "A2", "allowed_in": "Raman", "gruneisen_parameter": 0.3, "slope_cm-1_per_GPa": 1.1, "kinetic_energy_and_motion": "Au 56%, O 27%, Se 16%"}, {"frequency_cm-1": 115, "symmetry": "A1", "allowed_in": "Raman and infrared", "gruneisen_parameter": 0.4, "slope_cm-1_per_GPa": 1.1, "kinetic_energy_and_motion": "Se 49%, Au 34%, O 17%; shifts SeO₃ groups"}, {"frequency_cm-1": 134, "symmetry": "B1", "allowed_in": "Raman and infrared", "gruneisen_parameter": 0.3, "slope_cm-1_per_GPa": 1.0, "kinetic_energy_and_motion": "Au 78%, O 15%"}, {"frequency_cm-1": 134, "symmetry": "B2", "allowed_in": "Raman and infrared", "gruneisen_parameter": 0.0, "slope_cm-1_per_GPa": -0.1, "kinetic_energy_and_motion": "Se 47%, Au 37%, O 16%; shifts SeO₃ groups"}, {"frequency_cm-1": 145, "symmetry": "A2", "allowed_in": "Raman", "gruneisen_parameter": 0.3, "slope_cm-1_per_GPa": 1.3, "kinetic_energy_and_motion": "Au 77%, Se 16%"}, {"frequency_cm-1": 149, "symmetry": "A1", "allowed_in": "Raman and infrared", "gruneisen_parameter": 0.2, "slope_cm-1_per_GPa": 0.7, "kinetic_energy_and_motion": "Se 49%, Au 39%"}, {"frequency_cm-1": 152, "symmetry": "A1", "allowed_in": "Raman and infrared", "gruneisen_parameter": 1.1, "slope_cm-1_per_GPa": 4.4, "kinetic_energy_and_motion": "O 51%, Se 30%, Au 19%"}, {"frequency_cm-1": 162, "symmetry": "B1", "allowed_in": "Raman and infrared", "gruneisen_parameter": 0.3, "slope_cm-1_per_GPa": 1.5, "kinetic_energy_and_motion": "Se 51%, O 38%; shifts SeO₃ groups"}, {"frequency_cm-1": 164, "symmetry": "B2", "allowed_in": "Raman and infrared", "gruneisen_parameter": 0.8, "slope_cm-1_per_GPa": 3.7, "kinetic_energy_and_motion": "O 50%, Se 37%"}, {"frequency_cm-1": 166, "symmetry": "A2", "allowed_in": "Raman", "gruneisen_parameter": 0.2, "slope_cm-1_per_GPa": 0.9, "kinetic_energy_and_motion": "Se 67%, O 23%; shifts SeO₃ groups"}, {"frequency_cm-1": 188, "symmetry": "A1", "allowed_in": "Raman and infrared", "gruneisen_parameter": 0.55, "slope_cm-1_per_GPa": 2.8, "kinetic_energy_and_motion": "O 56%, Se 24%, Au 21%"}, {"frequency_cm-1": 189, "symmetry": "B2", "allowed_in": "Raman and infrared", "gruneisen_parameter": 0.47, "slope_cm-1_per_GPa": 2.4, "kinetic_energy_and_motion": "O 47%, Se 39%; shifts SeO₃ groups"}, {"frequency_cm-1": 192, "symmetry": "B1", "allowed_in": "Raman and infrared", "gruneisen_parameter": 0.21, "slope_cm-1_per_GPa": 1.1, "kinetic_energy_and_motion": "O 63%, Au 19%, Se 19%"}, {"frequency_cm-1": 195, "symmetry": "A2", "allowed_in": "Raman", "gruneisen_parameter": 0.65, "slope_cm-1_per_GPa": 3.5, "kinetic_energy_and_motion": "O 59%, Se 28%"}, {"frequency_cm-1": 209, "symmetry": "B2", "allowed_in": "Raman and infrared", "gruneisen_parameter": -0.28, "slope_cm-1_per_GPa": -1.6, "kinetic_energy_and_motion": "O 79%, Se 16%; turns SeO₃ groups"}, {"frequency_cm-1": 226, "symmetry": "B1", "allowed_in": "Raman and infrared", "gruneisen_parameter": 0.1, "slope_cm-1_per_GPa": 0.6, "kinetic_energy_and_motion": "O 47%, Se 34%, Au 19%"}, {"frequency_cm-1": 231, "symmetry": "A2", "allowed_in": "Raman", "gruneisen_parameter": 0.26, "slope_cm-1_per_GPa": 1.6, "kinetic_energy_and_motion": "O 51%, Se 26%, Au 23%"}, {"frequency_cm-1": 251, "symmetry": "A1", "allowed_in": "Raman and infrared", "gruneisen_parameter": 0.25, "slope_cm-1_per_GPa": 1.7, "kinetic_energy_and_motion": "O 58%, Se 25%, Au 17%"}, {"frequency_cm-1": 252, "symmetry": "B2", "allowed_in": "Raman and infrared", "gruneisen_parameter": 0.56, "slope_cm-1_per_GPa": 3.8, "kinetic_energy_and_motion": "O 96%"}, {"frequency_cm-1": 262, "symmetry": "B1", "allowed_in": "Raman and infrared", "gruneisen_parameter": 0.48, "slope_cm-1_per_GPa": 3.4, "kinetic_energy_and_motion": "O 85%"}, {"frequency_cm-1": 263, "symmetry": "A1", "allowed_in": "Raman and infrared", "gruneisen_parameter": 0.26, "slope_cm-1_per_GPa": 1.9, "kinetic_energy_and_motion": "O 67%, Se 20%"}, {"frequency_cm-1": 267, "symmetry": "B1", "allowed_in": "Raman and infrared", "gruneisen_parameter": 0.32, "slope_cm-1_per_GPa": 2.4, "kinetic_energy_and_motion": "O 72%, Se 26%"}, {"frequency_cm-1": 277, "symmetry": "B2", "allowed_in": "Raman and infrared", "gruneisen_parameter": 0.44, "slope_cm-1_per_GPa": 3.4, "kinetic_energy_and_motion": "O 48%, Se 39%"}, {"frequency_cm-1": 286, "symmetry": "A2", "allowed_in": "Raman", "gruneisen_parameter": 0.42, "slope_cm-1_per_GPa": 3.3, "kinetic_energy_and_motion": "O 72%, Se 15%"}, {"frequency_cm-1": 333, "symmetry": "B1", "allowed_in": "Raman and infrared", "gruneisen_parameter": 0.5, "slope_cm-1_per_GPa": 4.5, "kinetic_energy_and_motion": "O 91%"}, {"frequency_cm-1": 336, "symmetry": "A1", "allowed_in": "Raman and infrared", "gruneisen_parameter": 0.47, "slope_cm-1_per_GPa": 4.3, "kinetic_energy_and_motion": "O 82%"}, {"frequency_cm-1": 336, "symmetry": "B2", "allowed_in": "Raman and infrared", "gruneisen_parameter": 0.47, "slope_cm-1_per_GPa": 4.3, "kinetic_energy_and_motion": "O 91%"}, {"frequency_cm-1": 362, "symmetry": "A2", "allowed_in": "Raman", "gruneisen_parameter": 0.5, "slope_cm-1_per_GPa": 4.9, "kinetic_energy_and_motion": "O 81%; bends SeO₃ groups"}, {"frequency_cm-1": 465, "symmetry": "A2", "allowed_in": "Raman", "gruneisen_parameter": 0.47, "slope_cm-1_per_GPa": 5.9, "kinetic_energy_and_motion": "O 95%"}, {"frequency_cm-1": 473, "symmetry": "B2", "allowed_in": "Raman and infrared", "gruneisen_parameter": 0.56, "slope_cm-1_per_GPa": 7.2, "kinetic_energy_and_motion": "O 93%; stretches Au–O"}, {"frequency_cm-1": 474, "symmetry": "A1", "allowed_in": "Raman and infrared", "gruneisen_parameter": 0.49, "slope_cm-1_per_GPa": 6.3, "kinetic_energy_and_motion": "O 98%"}, {"frequency_cm-1": 480, "symmetry": "B1", "allowed_in": "Raman and infrared", "gruneisen_parameter": 0.47, "slope_cm-1_per_GPa": 6.1, "kinetic_energy_and_motion": "O 92%"}, {"frequency_cm-1": 501, "symmetry": "B1", "allowed_in": "Raman and infrared", "gruneisen_parameter": 0.3, "slope_cm-1_per_GPa": 4.1, "kinetic_energy_and_motion": "O 94%"}, {"frequency_cm-1": 505, "symmetry": "A2", "allowed_in": "Raman", "gruneisen_parameter": 0.26, "slope_cm-1_per_GPa": 3.5, "kinetic_energy_and_motion": "O 95%"}, {"frequency_cm-1": 529, "symmetry": "A1", "allowed_in": "Raman and infrared", "gruneisen_parameter": 0.24, "slope_cm-1_per_GPa": 3.4, "kinetic_energy_and_motion": "O 84%; stretches Au–O"}, {"frequency_cm-1": 532, "symmetry": "B2", "allowed_in": "Raman and infrared", "gruneisen_parameter": 0.22, "slope_cm-1_per_GPa": 3.1, "kinetic_energy_and_motion": "O 83%; stretches Au–O"}, {"frequency_cm-1": 537, "symmetry": "A1", "allowed_in": "Raman and infrared", "gruneisen_parameter": 0.17, "slope_cm-1_per_GPa": 2.5, "kinetic_energy_and_motion": "O 89%; stretches Au–O"}, {"frequency_cm-1": 558, "symmetry": "A2", "allowed_in": "Raman", "gruneisen_parameter": 0.2, "slope_cm-1_per_GPa": 3.0, "kinetic_energy_and_motion": "O 87%; stretches Au–O"}, {"frequency_cm-1": 561, "symmetry": "B2", "allowed_in": "Raman and infrared", "gruneisen_parameter": 0.16, "slope_cm-1_per_GPa": 2.5, "kinetic_energy_and_motion": "O 86%; bends SeO₃ groups"}, {"frequency_cm-1": 572, "symmetry": "B1", "allowed_in": "Raman and infrared", "gruneisen_parameter": 0.09, "slope_cm-1_per_GPa": 1.5, "kinetic_energy_and_motion": "O 80%, Se 16%; bends SeO₃ groups"}, {"frequency_cm-1": 581, "symmetry": "A1", "allowed_in": "Raman and infrared", "gruneisen_parameter": 0.14, "slope_cm-1_per_GPa": 2.2, "kinetic_energy_and_motion": "O 86%; stretches Au–O"}, {"frequency_cm-1": 584, "symmetry": "A2", "allowed_in": "Raman", "gruneisen_parameter": 0.1, "slope_cm-1_per_GPa": 1.6, "kinetic_energy_and_motion": "O 82%; bends SeO₃ groups"}, {"frequency_cm-1": 598, "symmetry": "B2", "allowed_in": "Raman and infrared", "gruneisen_parameter": -0.03, "slope_cm-1_per_GPa": -0.5, "kinetic_energy_and_motion": "O 93%; stretches Au–O"}, {"frequency_cm-1": 601, "symmetry": "B1", "allowed_in": "Raman and infrared", "gruneisen_parameter": -0.01, "slope_cm-1_per_GPa": -0.2, "kinetic_energy_and_motion": "O 92%; stretches Au–O"}, {"frequency_cm-1": 658, "symmetry": "B2", "allowed_in": "Raman and infrared", "gruneisen_parameter": 0.17, "slope_cm-1_per_GPa": 3.0, "kinetic_energy_and_motion": "O 89%; stretches Se–O antisymmetrically"}, {"frequency_cm-1": 660, "symmetry": "A1", "allowed_in": "Raman and infrared", "gruneisen_parameter": 0.17, "slope_cm-1_per_GPa": 3.0, "kinetic_energy_and_motion": "O 88%; stretches Se–O antisymmetrically"}, {"frequency_cm-1": 680, "symmetry": "B1", "allowed_in": "Raman and infrared", "gruneisen_parameter": 0.01, "slope_cm-1_per_GPa": 0.2, "kinetic_energy_and_motion": "O 88%; stretches Se–O antisymmetrically"}, {"frequency_cm-1": 702, "symmetry": "A1", "allowed_in": "Raman and infrared", "gruneisen_parameter": 0.01, "slope_cm-1_per_GPa": 0.2, "kinetic_energy_and_motion": "O 88%; stretches Se–O antisymmetrically"}, {"frequency_cm-1": 704, "symmetry": "A2", "allowed_in": "Raman", "gruneisen_parameter": 0.12, "slope_cm-1_per_GPa": 2.3, "kinetic_energy_and_motion": "O 88%; stretches Se–O antisymmetrically"}, {"frequency_cm-1": 716, "symmetry": "B2", "allowed_in": "Raman and infrared", "gruneisen_parameter": 0.05, "slope_cm-1_per_GPa": 1.0, "kinetic_energy_and_motion": "O 87%; stretches Se–O antisymmetrically"}, {"frequency_cm-1": 735, "symmetry": "B1", "allowed_in": "Raman and infrared", "gruneisen_parameter": 0.09, "slope_cm-1_per_GPa": 1.9, "kinetic_energy_and_motion": "O 90%; stretches Se–O antisymmetrically"}, {"frequency_cm-1": 772, "symmetry": "A2", "allowed_in": "Raman", "gruneisen_parameter": 0.02, "slope_cm-1_per_GPa": 0.5, "kinetic_energy_and_motion": "O 88%; stretches Se–O antisymmetrically"}, {"frequency_cm-1": 797, "symmetry": "A2", "allowed_in": "Raman", "gruneisen_parameter": 0.13, "slope_cm-1_per_GPa": 2.8, "kinetic_energy_and_motion": "O 92%; stretches Se–O symmetrically"}, {"frequency_cm-1": 801, "symmetry": "B2", "allowed_in": "Raman and infrared", "gruneisen_parameter": 0.09, "slope_cm-1_per_GPa": 1.9, "kinetic_energy_and_motion": "O 93%; stretches Se–O symmetrically"}, {"frequency_cm-1": 802, "symmetry": "B1", "allowed_in": "Raman and infrared", "gruneisen_parameter": 0.14, "slope_cm-1_per_GPa": 3.1, "kinetic_energy_and_motion": "O 92%; stretches Se–O symmetrically"}, {"frequency_cm-1": 804, "symmetry": "A1", "allowed_in": "Raman and infrared", "gruneisen_parameter": 0.11, "slope_cm-1_per_GPa": 2.4, "kinetic_energy_and_motion": "O 93%; stretches Se–O symmetrically"}], "bulk_modulus_GPa": 37, "percent_change_of_axes_for_1_percent_of_volume": {"a": 0.36, "b": -0.02, "c": 0.66}}, "ground_state": {"method": "r²SCAN+rVV10", "program": "dft", "energy_above_hull_meV_per_atom": 5, "magnetic_order": "none"}, "notes_on_the_results": {"notes": ["A separate calculation of its harmonic spectrum, by frozen waves, found no imaginary mode at its own wavevectors."]}, "run_times": {"this_property": ["r²SCAN+rVV10 relaxation in a fixed cell, 6 runs (22 atoms, 120 k-points): from 22 s (3 steps) to 58 s (5 steps) on 16 vCPUs (AMD EPYC), summing to 4.2 min.", "r²SCAN+rVV10 finite-difference Γ-point phonons with their ground state, 2 runs (22 atoms, 48 k-points): 6.5 to 7.3 min each on 16 vCPUs (Intel Xeon).", "r²SCAN+rVV10 finite-difference Γ-point phonons with their ground state (22 atoms, 48 k-points): 4.8 min on 16 vCPUs (AMD EPYC).", "Together these used 6.1 vCPU-hours."]}}